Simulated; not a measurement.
{"series": "H between two crystals of Rh(111)", "what_changes": "its amount", "about": "These values are gathered from the members' own records, and the series may have further members that aren't given here. A pair of members is compared in the methods that have both. The methods disagree on it if two put it in opposite orders, each by more than any stated margin, and it's otherwise too close to tell if one is within that margin. Signs are counted likewise. A percentage is null where the mean size is within the margin. Agreement between methods doesn't show that they're right.", "quantities": [{"quantity": "the specific resistance at 300 K, in fΩ m²", "methods_and_checks": ["Landauer transmission at zero bias between perfect leads, by plane-wave DFT, with every method on one structure. The value is 1/G − (1/G₁ + 1/G₂)/2, where G₁ and G₂ are the ballistic conductances of the two leads alone. A join with foreign atoms is in the lowest form that was found with the conductors' faces free to rearrange, and not as a process would leave it. Leads of one conductor are aligned or twinned, so their clean join has no ordinary grain boundary and little or no resistance, whereas two conductors' has its own. Its values can differ twofold between nearly tied forms, or between repeats. This method missed its lab check. On sharp joins of 27 pairs of elemental metals, the main method differed from the resistances measured in cold, mostly sputtered multilayers by a factor of 1.8 on average, with 16 too high, and several off by over threefold. A magnet counted by a quarter of the sum of its two spins' resistances. Without the 4 pairs that mix most in those samples the mean factor was 1.6. Where two pairs' measurements differ by over 75%, it ordered them rightly 83% of the time. Through a layer of h-BN it was many orders of magnitude under the one measurement, whose transferred sheet may not have been in clean contact. We found no usable measurement for a conducting liner, a residue or a compound's join."], "members": [{"member": "about 3 H atoms per nm²", "note": "It has 3.6 per nm². From the bottom up, the repeat's layers of atoms around the H are 9 Rh / 9 Rh / 2 H / 9 Rh / 9 Rh, with 2.2, 1.1, 1.1 and 2.2 Å between their mean heights. The plane there that the fewest bonds between the leads' atoms cross has 100% as many as in the lower crystal, counting a bond as fading from 2.77 to 3.09 Å. Other forms, in r²SCAN: 0.0216 (0.01 J/m² higher) and 0.0205 (0.01 J/m² higher).", "r²SCAN": 0.0239, "PBEsol": 0.0232, "LAK": 0.0238}, {"member": "about 7.5 H atoms per nm²", "note": "It has 7.1 per nm². From the bottom up, the repeat's layers of atoms around the H are 9 Rh / 9 Rh / 4 H / 9 Rh / 9 Rh, with 2.2, 1.1, 1.2 and 2.2 Å between their mean heights. The plane there that the fewest bonds between the leads' atoms cross has 96% as many as in the lower crystal, counting a bond as fading from 2.77 to 3.09 Å. Other forms, in r²SCAN: 0.0468 (0.00 J/m² higher) and 0.0453 (0.01 J/m² higher).", "r²SCAN": 0.0522, "PBEsol": 0.0502, "LAK": 0.0502}, {"member": "about 12 H atoms per nm²", "note": "It has 12.4 per nm². From the bottom up, the repeat's layers of atoms around the H are 9 Rh / 9 Rh / 7 H / 9 Rh / 9 Rh, with 2.2, 1.2, 1.2 and 2.2 Å between their mean heights. The plane there that the fewest bonds between the leads' atoms cross has 80% as many as in the lower crystal, counting a bond as fading from 2.77 to 3.09 Å. Other forms, in r²SCAN: 0.0935 (0.00 J/m² higher) and 0.0879 (0.01 J/m² higher).", "r²SCAN": 0.095, "PBEsol": 0.0912, "LAK": 0.101}], "agreement": {"margin": 0.02, "all methods": {"on_each_member's_sign": {"agree": 3, "disagree": 0}, "on_each_pair's_order": {"agree": 3, "disagree": 0}}, "PBEsol against r²SCAN": {"on_each_member's_sign": {"agree": 3, "disagree": 0}, "on_each_pair's_order": {"agree": 3, "disagree": 0}, "mean_difference": -0.00217, "mean_absolute_difference_as_percent_of_the_mean_size": 3.8, "mean_absolute_difference_in_changes_between_members_as_percent_of_their_mean_size": 4.4}, "LAK against r²SCAN": {"on_each_member's_sign": {"agree": 3, "disagree": 0}, "on_each_pair's_order": {"agree": 3, "disagree": 0}, "mean_difference": 0.0013, "mean_absolute_difference_as_percent_of_the_mean_size": 4.7, "mean_absolute_difference_in_changes_between_members_as_percent_of_their_mean_size": 11.3}}}, {"quantity": "the least work of separation that was found, with the foreign atoms free to take either face, in J/m²", "methods_and_checks": ["Plane-wave DFT, at 0 K, with the other methods as single points. A join with foreign atoms is in the lowest form that was found with the conductors' faces free to rearrange, and not as a process would leave it. Leads of one conductor are aligned or twinned, so their clean join has no ordinary grain boundary and little or no resistance, whereas two conductors' has its own. Its values can differ twofold between nearly tied forms, or between repeats. The work of separation is the least that was found for a cut at the join, with the foreign atoms free to take any place on either face, so a fast crack may need more. The leads' atoms only relax after each such move, though that can rebuild a face. None comes from or goes to the bulk on parting, so the faces keep any vacancies of the join. Works of adhesion missed our lab check, on 12 similar pairs, nearly all with Cu. Clean cells at 0 K differed from the measurements, most of which were made hot, by 99% of their size on average (10 too high)."], "members": [{"member": "about 3 H atoms per nm²", "note": "It has 3.6 per nm². From the bottom up, the repeat's layers of atoms around the H are 9 Rh / 9 Rh / 2 H / 9 Rh / 9 Rh, with 2.2, 1.1, 1.1 and 2.2 Å between their mean heights. The plane there that the fewest bonds between the leads' atoms cross has 100% as many as in the lower crystal, counting a bond as fading from 2.77 to 3.09 Å.", "r²SCAN": 3.99, "PBEsol": 4.43, "RPBE": 3.22}, {"member": "about 7.5 H atoms per nm²", "note": "It has 7.1 per nm². From the bottom up, the repeat's layers of atoms around the H are 9 Rh / 9 Rh / 4 H / 9 Rh / 9 Rh, with 2.2, 1.1, 1.2 and 2.2 Å between their mean heights. The plane there that the fewest bonds between the leads' atoms cross has 96% as many as in the lower crystal, counting a bond as fading from 2.77 to 3.09 Å.", "r²SCAN": 3.52, "PBEsol": 3.98, "RPBE": 2.82}, {"member": "about 12 H atoms per nm²", "note": "It has 12.4 per nm². From the bottom up, the repeat's layers of atoms around the H are 9 Rh / 9 Rh / 7 H / 9 Rh / 9 Rh, with 2.2, 1.2, 1.2 and 2.2 Å between their mean heights. The plane there that the fewest bonds between the leads' atoms cross has 80% as many as in the lower crystal, counting a bond as fading from 2.77 to 3.09 Å.", "r²SCAN": 2.81, "PBEsol": 3.28, "RPBE": 2.18}], "agreement": {"margin": 0.05, "all methods": {"on_each_member's_sign": {"agree": 3, "disagree": 0}, "on_each_pair's_order": {"agree": 3, "disagree": 0}}, "PBEsol against r²SCAN": {"on_each_member's_sign": {"agree": 3, "disagree": 0}, "on_each_pair's_order": {"agree": 3, "disagree": 0}, "mean_difference": 0.457, "mean_absolute_difference_as_percent_of_the_mean_size": 13.3, "mean_absolute_difference_in_changes_between_members_as_percent_of_their_mean_size": 2.5}, "RPBE against r²SCAN": {"on_each_member's_sign": {"agree": 3, "disagree": 0}, "on_each_pair's_order": {"agree": 3, "disagree": 0}, "mean_difference": -0.7, "mean_absolute_difference_as_percent_of_the_mean_size": 20.3, "mean_absolute_difference_in_changes_between_members_as_percent_of_their_mean_size": 11.9}}}]}